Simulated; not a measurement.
{"formula": "Rb2AgAuCl6", "space_group": "I4/mmm", "property": "Bader charges", "method": {"name": "r²SCAN+rVV10, with Bader's analysis of the density", "program": "our DFT code", "known_error": "In our tests on over 100 crystals, our DFT code's and VASP's mean charges of an element differed by 0.01 e in the median, and by about 0.3 e at most, in perchlorates, where our DFT code's match a calculation with all the electrons."}, "notes": ["Sites are numbered by element in the order of the structure's list, and are given only where an element's atoms differ by 0.05 e or more.", "A Bader charge is not an oxidation state: in a salt it's usually smaller, and in an alloy it also counts how the atoms share the space.", "Our own script averages the atoms' charges, and gives any maximum of the density on a bond between two like atoms of a non-metal or metalloid to those atoms.", "The values leave out spin–orbit coupling.", "The remaining notes are on the crystal's structure and ground state.", "r²SCAN+rVV10 puts Cu's and Ag's filled d levels too high, so such a compound's gap is typically 1 to 2 eV too narrow, and can close."], "values": {"mean_charges_e": {"Rb": 0.89, "Ag": 0.71, "Au": 0.78, "Cl": -0.55}, "charges_of_unlike_sites_e": {"Cl1": -0.65, "Cl2": -0.49}, "mean_basin_volumes_Å3": {"Rb": 29.6, "Ag": 16.9, "Au": 18.2, "Cl": 29.9}}, "structure": {"cell": {"a": 7.106, "c": 10.839}, "sites": [["Rb", "4d", 0, 0.5, 0.25], ["Ag", "2a", 0, 0, 0], ["Au", "2b", 0, 0, 0.5], ["Cl", "4e", 0, 0, 0.2226], ["Cl", "8h", 0.2669, 0.2669, 0]], "relaxed_in": "r²SCAN+rVV10", "starting_structure": "a calculated one from the Open Quantum Materials Database"}, "ground_state": {"method": "r²SCAN+rVV10", "program": "our DFT code", "energy_above_hull_meV_per_atom": 0, "magnetic_order": "none"}, "run_times": {"this_property": ["Our DFT code, r²SCAN+rVV10 single point with Bader charges (10 atoms, 144 k-points): 24 s on 4 vCPUs (Intel Xeon)."]}}